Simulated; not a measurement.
{"material": "amorphous Ge₃₅Si₁₆Se₃₄.₃Te₁₄.₇", "family": "chalcogenide glasses", "design": {"Ge": 35, "As": 0, "Sb": 0, "Si": 16, "Ga": 0, "chalcogens": {"Se": 70, "Te": 30}}, "nominal_atomic_percent": {"Ge": 35, "Si": 16, "Se": 34.3, "Te": 14.7}, "method": "A learned potential (a NEP fitted to r²SCAN-D3) cooled 16 melts of about 400 atoms from 1400 K at 0.5 K/ps in LAMMPS. The melts were cooled under 0.1 GPa, which was then released. The densities and neighbours are the potential's, at 300 K, over the 16 that stayed amorphous. The mean coordination counts an atom's neighbours, which lie within 1.18 times the sum of the covalent radii. The neighbours are counted in the same way. The rest are means over small cells, which the potential quenched faster. r²SCAN-D3 in the DFT code relaxed the atoms without spin, in a cell whose volume the potential had set, and HSE06 was run on the result. A gap lies between a cell's highest filled and lowest empty levels at Γ. The gap without tail states leaves about four orbitals per hundred atoms out of each band. The formation energy is from the elements' crystals, with no correction. The quench is many orders of magnitude faster than any real melt's, and the glass has no hydrogen or pores, so a deposited film may be denser or lighter. This composition may crystallise or unmix when it is really melted. In tests r²SCAN-D3 lowered the potential's resting cells by 20 to 75 meV/atom, so the potential's structures are approximate.", "check_against_measurements": {"summary": "This method's density was compared with 44 bulk chalcogenide glasses. It was 5% low on average and 12% low at worst, and a change between any two was off by 4.4% (root mean square). Between like glasses of one series it did no better than keeping the volume of an atom constant. The error follows the composition, for a reason that is unchecked. Ge–As–Se glasses with at most 25% Ge and at least 60% Se were 6 to 10% too light and GeS₂ 12%, while selenides with 33 to 40% Ge were within 2%, glasses with Ga within about 3%, and tellurides 0 to 5% too light. The number density is the same quantity over the known mean mass, so it has the same errors. No deposited film was compared, and nor was any gap, formation energy or coordination number.", "properties": {"density": {"bar": "met", "least_change_taken_as_resolved": "13%"}, "number density": {"bar": "met", "least_change_taken_as_resolved": "13%"}}}, "density_g_per_cm3": {"mean": 4.324, "standard_error": 0.012}, "atoms_per_nm3": {"mean": 34.369, "standard_error": 0.088}, "mean_coordination": {"mean": 3.048, "standard_error": 0.003}, "formation_energy_ev_per_atom": {"mean": -0.088, "standard_error": 0.004}, "r2scan_gap_ev": {"mean": 0.442, "standard_error": 0.089}, "r2scan_gap_without_tail_states_ev": {"mean": 1.286, "standard_error": 0.024}, "hse06_gap_ev": {"mean": 0.644, "standard_error": 0.114}, "hse06_gap_without_tail_states_ev": {"mean": 1.639, "standard_error": 0.026}, "each_glass_density_g_per_cm3": [4.358, 4.345, 4.262, 4.332, 4.34, 4.399, 4.364, 4.28, 4.316, 4.282, 4.246, 4.354, 4.251, 4.329, 4.376, 4.345], "neighbours": {"Ge": {"Ge": {"number": 1.656, "distance_angstrom": 2.525}, "Si": {"number": 0.276, "distance_angstrom": 2.432}, "Se": {"number": 0.998, "distance_angstrom": 2.498}, "Te": {"number": 0.797, "distance_angstrom": 2.726}}, "Si": {"Ge": {"number": 0.604, "distance_angstrom": 2.432}, "Si": {"number": 0.439, "distance_angstrom": 2.355}, "Se": {"number": 2.476, "distance_angstrom": 2.302}, "Te": {"number": 0.481, "distance_angstrom": 2.543}}, "Se": {"Ge": {"number": 1.019, "distance_angstrom": 2.498}, "Si": {"number": 1.155, "distance_angstrom": 2.302}, "Te": {"number": 0.001, "distance_angstrom": 2.636}}, "Te": {"Ge": {"number": 1.897, "distance_angstrom": 2.726}, "Si": {"number": 0.524, "distance_angstrom": 2.543}, "Se": {"number": 0.002, "distance_angstrom": 2.636}, "Te": {"number": 0.009, "distance_angstrom": 2.943}}}, "small_cells": {"asked": 6, "relaxed": 6, "with_hse06": 6, "whose_relaxation_ended_early": 0, "with_crystalline_order": 0}, "run_times": ["a learned potential's quench at 0.5 K/ps in LAMMPS, 4 melts to a run, 4 runs (399 to 400 atoms): 5,292 to 5,705 s each on 4 vCPUs (AMD EPYC).", "a learned potential's quench of 6 small cells in LAMMPS (81 atoms): 304 s on 4 vCPUs (Intel Xeon).", "r²SCAN-D3 relaxation, 6 runs (80 to 82 atoms): 85 to 178 s each on 16 vCPUs (AMD EPYC, Intel Xeon).", "r²SCAN-D3 single point, 6 runs (80 to 82 atoms): 9 to 22 s each on 16 vCPUs (AMD EPYC, Intel Xeon).", "HSE06 single point, 6 runs (80 to 82 atoms): 27 to 56 s each on 16 vCPUs (AMD EPYC, Intel Xeon)."]}